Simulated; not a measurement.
{"formula": "PdPtAu", "space_group": "P3m1", "property": "relaxed structure and formation energy", "method": {"name": "r²SCAN", "program": "our DFT code", "known_error": "On alloys and other crystals with few anions or none in our tests, it missed measured formation enthalpies by 0.05 eV per atom and volumes by 1.5% on average. Its competing phases and elements may have used any of our builds. Put on one zero, their energies agreed within 0.13 meV per atom in nine of ten, but about one magnetic run in fifty ended in another state."}, "notes": ["A learned potential took the relaxation's first steps, and DFT finished it. No distortion of lower symmetry was looked for, except any that an order of spins or orbitals brings, so the crystal may be unstable against one.", "The values with spin–orbit coupling rest on a further run, with no atom moved and the spins started along c. All the others leave it out. In our tests on six compounds, our DFT code and VASP differed by 0.01 eV per atom on average in the coupling's effect on the formation energy.", "The hull is built from a list of measured and predicted phases of these elements, in the same method. Most of those were relaxed by a learned potential and then loosely by DFT, which in a few left the potential's cell as it was.", "In our tests the cohesive energies of 22 transition metals missed by 0.4 eV per atom on average, and a compound carries its elements' errors in proportion.", "The states at the Fermi level are averaged over about 0.1 eV.", "The formation energy is relative to fcc Pd (ferromagnetic in r²SCAN, unlike the real metal; the moments lower that metal by about 10 meV per Pd atom), fcc Pt and fcc Au.", "Our list of phases has no other structure of this formula, so none was compared.", "The relaxed crystal is itself among the listed phases, one from the Materials Project."], "caution": "Some of these results are doubtful; see the notes after them.", "structure": {"cell": {"a": 2.807, "c": 6.97}, "sites": [["Pd", "1a", 0, 0, 0], ["Pt", "1b", "1/3", "2/3", 0.3242], ["Au", "1c", "2/3", "1/3", 0.6668]], "relaxed_in": "r²SCAN", "before_relaxation": {"source": "a calculated one from the Materials Project", "space_group": "P3m1", "cell": {"a": 2.85, "c": 6.986}, "sites": [["Pd", "1a", 0, 0, 0], ["Pt", "1b", "1/3", "2/3", 0.3211], ["Au", "1c", "2/3", "1/3", 0.665]]}}, "values": {"formation_energy_eV_per_atom": -0.013, "energy_above_hull_meV_per_atom": 61, "cohesive_energy_eV_per_atom": 4.41, "band_gap_eV": 0.0, "states_at_fermi_level_per_eV_per_atom": 1.07, "unenhanced_sommerfeld_coefficient_mJ_per_K2_per_mol_of_atoms": 2.52, "density_g_per_cm3": 17.4, "volume_Å3_per_atom": 15.86, "magnetic_order": "ferromagnetic", "kind_of_order_is_decided_in_this_method": false, "net_moment_μB_per_formula_unit": 0.39, "formation_energy_with_spin_orbit_eV_per_atom": -0.023, "band_gap_with_spin_orbit_eV": 0.0, "dimensions_of_bonding": 3, "is_polar": true, "nearest_neighbours_Å": {"Pd–Pt": 2.78, "Au–Au": 2.81}, "neighbours": {"Pd": "3 Pt at 2.78 Å, 6 Pd at 2.81 Å and 3 Au at 2.83 Å [cuboctahedron]", "Pt": "3 Pd at 2.78 Å, 6 Pt at 2.81 Å and 3 Au at 2.89 Å [cuboctahedron]", "Au": "6 Au at 2.81 Å, 3 Pd at 2.83 Å and 3 Pt at 2.89 Å [cuboctahedron]"}, "lowest_mixture_of_other_formulas": [{"formula": "PdAu", "space_group": "I4_1/amd", "share_of_atoms": 0.667, "formation_energy_eV_per_atom": -0.111, "structure_is_from": "our own calculations"}, {"formula": "Pt", "share_of_atoms": 0.333}], "energy_above_that_mixture_meV_per_atom": 61}, "notes_on_the_results": {"notes": ["The magnetic order is undecided, since the lowest states are too close to rank with confidence. DFT often gives a metal weak moments that the real one lacks, so this one's may not be real.", "Its states at the Fermi level have no value with spin–orbit coupling, since the ground state and the further runs with it and without it don't all have the same net moment, which may or may not be the coupling's doing.", "The moments vanish in a run with spin–orbit coupling, so the magnetic order that is given may exist only without it."]}, "run_times": {"relaxation_and_ground_state": ["The learned potential PET-MAD, first guess at the structure, which DFT may not use (3 atoms): 13 s on 4 vCPUs (AMD EPYC).", "Our DFT code, r²SCAN single point, 8 runs: from 6 s (3 atoms, 243 k-points, spin-polarised) to 76 s (6 atoms, 480 k-points, spin-polarised, light settings) on 4 vCPUs (AMD EPYC), summing to 2.6 min.", "Our DFT code, r²SCAN single point, 2 runs (spin-polarised, light settings): 20 s (6 atoms, 576 k-points) and 33 s (12 atoms, 240 k-points) on 16 vCPUs (AMD EPYC).", "Our DFT code, r²SCAN relaxation (3 atoms, 882 k-points, spin-polarised, 5 steps): 22 s on 4 vCPUs (AMD EPYC).", "Our DFT code, r²SCAN relaxation, 2 runs (3 atoms, 4,608 k-points): 14 s (5 steps) and 27 s (spin-polarised, 4 steps) on 16 vCPUs (AMD EPYC).", "Our DFT code, r²SCAN single point with band energies (3 atoms, 4,608 k-points, bands at 449 k-points, spin-polarised): 17 s on 16 vCPUs (AMD EPYC).", "Our DFT code, r²SCAN single point with density of states (3 atoms, 3,087 k-points, spin-polarised): 40 s on 4 vCPUs (AMD EPYC).", "Our DFT code, r²SCAN+SOC single point with density of states, 2 runs (3 atoms, 3,087 k-points): 43 to 44 s each on 16 vCPUs (AMD EPYC).", "Our DFT code, r²SCAN+SOC single point with density of states (3 atoms, 3,087 k-points): 5.5 min on 16 vCPUs (AMD EPYC).", "Together these used 2.6 vCPU-hours."]}}